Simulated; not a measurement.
{"formula": "LiBa4Sb3O12", "space_group": "Im-3m", "property": "infrared spectrum", "method": {"name": "r²SCAN, from the harmonic vibrations at Γ and the Born charges", "program": "dft", "known_error": "In our tests of r²SCAN on 200 measured infrared and Raman lines of 41 crystals, half of the frequencies were within 1.6% and nine in ten within 7%, soft ones worst, but no intensity was compared with a measurement."}, "notes": ["Only a few kinds of bond are examined in naming a mode's motion, so it may also stretch others.", "The lines are at their harmonic, transverse frequencies. Stability away from Γ wasn't calculated. Intensities are areas, averaged over directions and for a mole of the formula as it's written. A relative one has the largest as 100, and is null where symmetry forbids the line. Only the main shares of the kinetic energy are given.", "The values leave out spin–orbit coupling.", "The remaining notes are on the crystal's structure and ground state.", "The gap in r²SCAN is typically 20 to 30% too narrow, by our tests."], "values": {"infrared_active_lines": 8, "strongest_line_cm-1": 251, "its_intensity_km_per_mol": 7883, "total_intensity_km_per_mol": 15598, "highest_polar_longitudinal_frequency_cm-1": 735, "lines": [{"frequency_cm-1": 63, "symmetry": "A2u", "relative_intensity": null, "raman_active": false, "kinetic_energy": "Ba 100%"}, {"frequency_cm-1": 67, "symmetry": "T1u", "relative_intensity": 6, "raman_active": false, "kinetic_energy": "Ba 74%"}, {"frequency_cm-1": 103, "symmetry": "Eu", "relative_intensity": null, "raman_active": false, "kinetic_energy": "Ba 100%"}, {"frequency_cm-1": 107, "symmetry": "T2u", "relative_intensity": null, "raman_active": false, "kinetic_energy": "Ba 89%"}, {"frequency_cm-1": 136, "symmetry": "T1g", "relative_intensity": null, "raman_active": false, "kinetic_energy": "O 100%"}, {"frequency_cm-1": 138, "symmetry": "T1u", "relative_intensity": 10, "raman_active": false, "kinetic_energy": "Ba 48%, Sb 36%"}, {"frequency_cm-1": 171, "symmetry": "T1u", "relative_intensity": 15, "raman_active": false, "kinetic_energy": "Sb 53%, O 27%, Ba 19%"}, {"frequency_cm-1": 205, "symmetry": "T1u", "relative_intensity": 6, "raman_active": false, "kinetic_energy": "Li 52%, O 27%, Sb 16%"}, {"frequency_cm-1": 220, "symmetry": "T2u", "relative_intensity": null, "raman_active": false, "kinetic_energy": "Sb 51%, O 41%"}, {"frequency_cm-1": 244, "symmetry": "T2g", "relative_intensity": null, "raman_active": true, "kinetic_energy": "O 100%"}, {"frequency_cm-1": 251, "symmetry": "T1u", "relative_intensity": 100, "raman_active": false, "kinetic_energy": "O 54%, Li 28%, Sb 17%"}, {"frequency_cm-1": 256, "symmetry": "T2u", "relative_intensity": null, "raman_active": false, "kinetic_energy": "O 99%"}, {"frequency_cm-1": 325, "symmetry": "T1u", "relative_intensity": 7, "raman_active": false, "kinetic_energy": "O 75%"}, {"frequency_cm-1": 336, "symmetry": "T1g", "relative_intensity": null, "raman_active": false, "kinetic_energy": "O 100%"}, {"frequency_cm-1": 360, "symmetry": "T2u", "relative_intensity": null, "raman_active": false, "kinetic_energy": "O 59%, Sb 37%"}, {"frequency_cm-1": 414, "symmetry": "T2g", "relative_intensity": null, "raman_active": true, "kinetic_energy": "O 100%"}, {"frequency_cm-1": 493, "symmetry": "A2g", "relative_intensity": null, "raman_active": false, "kinetic_energy": "O 100%", "motion": "stretches Sb–O"}, {"frequency_cm-1": 553, "symmetry": "Eg", "relative_intensity": null, "raman_active": true, "kinetic_energy": "O 100%", "motion": "stretches Sb–O"}, {"frequency_cm-1": 567, "symmetry": "T1u", "relative_intensity": 37, "raman_active": false, "kinetic_energy": "O 99%", "motion": "stretches Sb–O"}, {"frequency_cm-1": 701, "symmetry": "A1g", "relative_intensity": null, "raman_active": true, "kinetic_energy": "O 100%", "motion": "stretches Sb–O"}, {"frequency_cm-1": 706, "symmetry": "T1u", "relative_intensity": 16, "raman_active": false, "kinetic_energy": "O 82%, Sb 17%", "motion": "stretches Sb–O"}, {"frequency_cm-1": 720, "symmetry": "Eg", "relative_intensity": null, "raman_active": true, "kinetic_energy": "O 100%", "motion": "stretches Sb–O"}]}, "structure": {"cell": {"a": 8.239}, "sites": [["Li", "2a", 0, 0, 0], ["Ba", "8c", 0.25, 0.25, 0.25], ["Sb", "6b", 0, 0.5, 0.5], ["O", "12d", 0.25, 0, 0.5], ["O", "12e", 0.269, 0, 0]], "relaxed_in": "r²SCAN", "starting_structure": "a calculated one from the Materials Project"}, "ground_state": {"method": "r²SCAN", "program": "dft", "energy_above_hull_meV_per_atom": 0, "magnetic_order": "none"}, "notes_on_the_results": {"notes": ["By symmetry, the optical modes are A1g + 2Eg + 2T2g, seen in Raman spectra alone; 8T1u, seen in infrared spectra alone; and A2g + A2u + Eu + 2T1g + 4T2u, seen in neither.", "The Born charges, as means over directions and each element's atoms, are 1.40 for Li, 2.75 for Ba, 4.86 for Sb and −2.25 for O. A line's dipole needn't follow from the mean Born charges, since their principal values run from 3.48 to 5.55 for Sb and from −3.92 to −1.73 for O. A flat surface's strongest phonon polariton, at which the permittivity is −1, lies at 407 cm⁻¹."]}, "run_times": {"this_property": ["r²SCAN DFPT Γ-point phonons, permittivity and Born charges with their ground state (20 atoms, 4×4×4 k-mesh, further k-points of its own for the field's response): 56 s on 16 vCPUs (Intel Xeon)."]}}